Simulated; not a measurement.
{"formula": "Mg2WO5", "space_group": "Cmcm", "property": "band gap", "method": {"name": "HSE06, without phonons or spin–orbit coupling, but for the values that name the coupling", "program": "dft", "known_error": "In our tests on 25 oxides of early transition metals to which it gave 2 to 4 eV, HSE06 missed the measured gap, mostly an edge of absorption, by 0.4 eV on average, and was usually too wide."}, "notes": ["The change that spin–orbit coupling makes to the gap is from HSE06 made self-consistent with it.", "Coordinates of k are in the reciprocal axes of the conventional cell."], "values": {"band_gap_eV": 3.9, "gap_type": "indirect", "valence_top_at": "Γ", "conduction_bottom_at": "zone-boundary point k = (0, 1, 0)", "least_direct_gap_eV": 4.28, "least_direct_gap_at": "Γ", "band_gap_with_spin_orbit_eV": 3.88, "least_direct_gap_with_spin_orbit_eV": 4.25}, "structure": {"cell": {"a": 3.805, "b": 10.061, "c": 10.003}, "sites": [["Mg", "8f", 0, 0.1425, 0.0578], ["W", "4c", 0, 0.822, 0.25], ["O", "4c", 0, 0.2836, 0.25], ["O", "8f", 0, 0.0449, 0.6242], ["O", "8f", 0, 0.2998, 0.5947]], "relaxed_in": "r²SCAN", "starting_structure": "a calculated one from the Alexandria database"}, "ground_state": {"method": "r²SCAN", "program": "dft", "energy_above_hull_meV_per_atom": 74, "band_gap_eV": 2.85, "band_gap_with_spin_orbit_eV": 2.82, "magnetic_order": "none"}, "run_times": {"this_property": ["HSE06 single point with band energies (16 atoms, 81 k-points, bands at 1 k-point): 72 s on 16 vCPUs (AMD EPYC).", "HSE06 single point (16 atoms, 24 k-points): 16 s on 16 vCPUs (AMD EPYC).", "HSE06+SOC single point (16 atoms, 24 k-points): 2.0 min on 16 vCPUs (AMD EPYC).", "Together these used 56 vCPU-minutes."]}}